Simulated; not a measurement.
{"formula": "Ag2Te3", "space_group": "Fdd2", "property": "band gap", "method": {"name": "HSE06, without phonons or spin–orbit coupling, but for the values that name the coupling", "program": "dft", "known_error": "In our tests HSE06 closed several narrow gaps, of up to 0.3 eV, and an optical one of 0.75 eV. A zero can also be false where the real crystal has a lower symmetry."}, "notes": ["The calculation keeps the crystal's symmetry, so it could miss a gap that needs orbitals or charges to order, or atoms to pair."], "structure": {"cell": {"a": 11.298, "b": 21.373, "c": 4.371}, "sites": [["Ag", "16b", 0.0769, 0.2275, 0], ["Te", "8a", 0, 0, 0.2751], ["Te", "16b", 0.0129, 0.3617, 0.9111]], "relaxed_in": "r²SCAN+rVV10", "starting_structure": "a calculated one from the Alexandria database"}, "values": {"band_gap_eV": 0.0, "band_gap_with_spin_orbit_eV": 0.0}, "ground_state": {"method": "r²SCAN+rVV10", "program": "dft", "energy_above_hull_meV_per_atom": 109, "band_gap_eV": 0.0, "band_gap_with_spin_orbit_eV": 0.0, "magnetic_order": "none"}, "notes_on_the_results": {"notes": ["When HSE06 is made self-consistent with spin–orbit coupling, there is still no gap."]}, "run_times": {"this_property": ["HSE06 single point with band energies (10 atoms, 96 k-points, bands at 9 k-points): 7.3 min on 16 vCPUs (AMD EPYC).", "HSE06 single point (10 atoms, 96 k-points): 2.5 min on 16 vCPUs (Intel Xeon).", "r²SCAN+SOC single point with band energies (10 atoms, 162 k-points, with a search for the band edges over many further k-points): 42 s on 16 vCPUs (AMD EPYC).", "HSE06+SOC single point with band energies (10 atoms, 96 k-points, bands at 4 k-points): 7.3 min on 32 vCPUs (AMD EPYC).", "r²SCAN single point, 2 runs (10 atoms): 7 s (48 k-points) and 32 s (384 k-points) on 4 vCPUs.", "r²SCAN single point with band energies (10 atoms, 160 k-points, bands at 186 k-points): 22 s on 16 vCPUs (AMD EPYC).", "Together these used 6.8 vCPU-hours."]}}